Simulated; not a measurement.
{"formula": "LaFeSi2", "space_group": "Cmcm", "property": "a calculation that gave no result", "of": {"calculation": "a core-hole calculation", "settings": {"element": "Fe", "functional": "hse06"}}, "method": {"name": "a core-hole calculation in HSE06, for the crystal as relaxed in r²SCAN", "program": "dft"}, "notes": ["The remaining notes are on the crystal's structure and ground state.", "r²SCAN puts the magnetic metals Cr, Fe and Co too low in energy beside many of their compounds, so one that has been made can seem unstable, most of all where that element is among its competing phases.", "r²SCAN can give a metal moments that are too large, or that the real one lacks, and can choose the wrong order."], "caution": "The crystal's structure or ground state is in some doubt; see the notes after the results.", "structure": {"cell": {"a": 4.224, "b": 17.22, "c": 4.091}, "sites": [["La", "4c", 0, 0.1051, 0.25], ["Fe", "4c", 0, 0.7498, 0.25], ["Si", "4c", 0, 0.3158, 0.25], ["Si", "4c", 0, 0.4632, 0.25]], "relaxed_in": "r²SCAN", "starting_structure": "a calculated one from the Materials Project"}, "ground_state": {"method": "r²SCAN", "program": "dft", "energy_above_hull_meV_per_atom": 3, "magnetic_order": "antiferromagnetic"}, "notes_on_the_results": {"notes": ["The supercell needed more memory than a run is given here.", "The remaining notes are on the crystal's structure and ground state.", "In its magnetic order, a distortion strains the crystal by up to 0.8%, which is averaged out in the structure that is given."]}, "run_times": {"this_calculation": ["HSE06 single point (16 atoms, 108 k-points, spin-polarised): 3.2 min on 16 vCPUs (AMD EPYC).", "HSE06 ΔSCF core-level binding energy from a ground state and a core-hole run, out of memory (64 atoms, 3×3×3 k-mesh, spin-polarised): 21 s on 32 vCPUs (AMD EPYC).", "Together these used 63 vCPU-minutes."]}}